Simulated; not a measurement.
{"formula": "Ba2SrO3", "space_group": "Immm", "property": "self-trapping of a carrier as a small polaron", "of": {"carrier": "electron"}, "method": {"name": "r²SCAN supercell at one k-point, searched from several distortions in PBEsol, with the carrier's self-interaction avoided by taking its energy from an orbital of the distorted, neutral cell and its forces from a run with a twentieth of it", "program": "VASP 6.6.1, with our DFT code for the permittivities", "known_error": "In 34 cases in oxides and halides, of which only three were free holes, it agreed with measurement on whether a carrier traps itself."}, "notes": ["A starting distortion around a single atom was calculated for Ba and Sr, and for no other element.", "The remaining notes are on the crystal's structure and ground state.", "The gap in r²SCAN is typically 20 to 30% too narrow, by our tests."], "caution": "Some of these results are doubtful; see the notes after them.", "structure": {"cell": {"a": 3.813, "b": 5.417, "c": 11.556}, "sites": [["Ba", "4i", 0, 0, 0.3346], ["Sr", "2a", 0, 0, 0], ["O", "2d", 0.5, 0, 0.5], ["O", "4j", 0.5, 0, 0.154]], "relaxed_in": "r²SCAN", "starting_structure": "a calculated one from the Alexandria database"}, "values": {"trapping_energy_eV": 0.0}, "ground_state": {"method": "r²SCAN", "program": "our DFT code", "energy_above_hull_meV_per_atom": 21, "magnetic_order": "none"}, "notes_on_the_results": {"notes": ["The supercell has 54 atoms, and its images lie 11.4 Å apart. In that cell, at one mean-value k-point, away from Γ, VASP relaxed three starting distortions with PBEsol, in which none bound the electron, and then the likeliest of them with r²SCAN. In r²SCAN, at that k-point, the undistorted cell's lowest empty orbital is 77% on Ba, 17% on Sr and 5% on O, counting only what lies within spheres about the atoms, which would miss much of it if it is s-like.", "No self-trapped electron was found. From the likeliest starting structure it spread too far to count as localised in both functionals, even when the forces that it exerts on the atoms were artificially increased. So the trapping energy is given as 0. A large polaron, wider than the cell, isn't ruled out.", "Another form of this crystal is 2 meV per atom lower, so this one may be unstable to a distortion that this supercell can't hold."]}, "run_times": {"this_property": ["Our DFT code, r²SCAN single point (6 atoms, 72 k-points): 7 s on 4 vCPUs (AMD EPYC).", "Our DFT code, r²SCAN DFPT Γ-point phonons, permittivity and Born charges with their ground state (6 atoms, 128 k-points, further k-points of its own for the field's response): 13 s on 16 vCPUs (AMD EPYC)."]}}